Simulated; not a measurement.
{"formula": "CsCrOsO6", "space_group": "P312", "property": "effective masses", "method": {"name": "r²SCAN without spin–orbit coupling or phonons, as the bare bands' conductivity masses, averaged over each edge's carriers at 300 K", "program": "The DFT code and BoltzTraP2 26.3.1"}, "notes": ["A carrier's mass is the harmonic mean over directions.", "The distance to the next band is the least at one k-point, among the states within 0.1 eV of the edge.", "The masses are averaged over magnetic domains.", "Spin–orbit coupling on its heavy atoms can change the masses markedly.", "The moments are held in their order, which a real crystal may have lost at 300 K. Another order, even of nearly the same energy, can halve or double a heavy mass.", "Values are capped at 50 mₑ. A heavier mass is only rough, and the interpolation's noise can make it far too light.", "The magnetic cell is 4 times as large as the crystal's primitive cell. That folds the bands, so the next band can be the same one, brought from another wavevector.", "The remaining notes are on the crystal's structure and ground state.", "r²SCAN can choose the wrong magnetic order, or give one to a crystal that really has none."], "caution": "Some of these results are doubtful; see the notes after them.", "structure": {"cell": {"a": 5.125, "c": 6.635}, "sites": [["Cs", "1a", 0, 0, 0], ["Cr", "1d", "1/3", "2/3", 0.5], ["Os", "1f", "2/3", "1/3", 0.5], ["O", "6l", 0.3974, 0.0084, 0.6577]], "relaxed_in": "r²SCAN", "starting_structure": "a calculated one from the Alexandria database"}, "values": {"electron_mass_mₑ": 23, "electron_masses_by_direction_mₑ": {"in the ab plane": 19, "along c": 41}, "electron_density_of_states_mass_mₑ": 12, "effective_density_of_conduction_states_at_300_K_per_cm3": 1.1e+21, "distance_to_the_next_conduction_band_of_its_spin_eV": 0.0, "hole_mass_mₑ": 3.1, "hole_masses_by_direction_mₑ": {"in the ab plane": 2.1, "along c": "over 50"}, "hole_density_of_states_mass_mₑ": 6.1, "effective_density_of_valence_states_at_300_K_per_cm3": 3.8e+20, "distance_to_the_next_valence_band_of_its_spin_eV": 0.0}, "ground_state": {"method": "r²SCAN", "program": "dft", "energy_above_hull_meV_per_atom": 108, "magnetic_order": "antiferromagnetic", "kind_of_order_is_decided_in_this_method": false}, "notes_on_the_results": {"notes": ["Holes: 2.08 mₑ in the ab plane and 65 along c, with a harmonic mean of 3.07. Their density-of-states mass, with all bands and valleys, is 6.12 mₑ. At the edge's own wavevector, the next band of its spin lies 0.08 eV lower. Among the states within 0.1 eV of the edge, that vertical distance falls to zero.", "The gap of these bands, 0.31 eV, is well under HSE06's, 1.20, but HSE06 can overstate the gaps of such compounds, so either may be the nearer.", "The real crystal may be a metal, without these band edges.", "The remaining notes are on the crystal's structure and ground state.", "The magnetic order is undecided, since the states that were compared may fill their orbitals differently.", "In its magnetic order, a distortion shifts atoms by up to 0.02 Å, which is averaged out in the structure that is given.", "The ground state's band edges weren't searched for again with spin–orbit coupling, so its gap with that may be too wide.", "Without a U, the gap in r²SCAN of a compound with moments on an open d shell can be several times too narrow."], "on_the_method": {"known_error": "We have no test on magnets or on bands as narrow as its electrons' and holes', whose masses depend strongly on the functional, and whose real carriers often hop as small polarons."}}, "run_times": {"this_property": ["r²SCAN single point with band energies, 6 runs (36 atoms, 75 k-points, spin-polarised): from 61 s (bands at 1 k-point) to 6.9 min (bands at 320 k-points) on 16 vCPUs, summing to 21 min.", "BoltzTraP2, band interpolation and Boltzmann transport (36 atoms, 20 bands, 450 irreducible k-points): 6 s on 4 vCPUs (AMD EPYC).", "Together these used 5.5 vCPU-hours."]}}